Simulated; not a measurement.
{"title": "The residual resistivity of W (bcc) with Hf on sites of W, 12.0 for each 100 of all its sites", "composition, at.%": {"W": 88.0, "Hf": 12.0}, "the perfect crystal": "W (bcc), Im-3m (229)", "series": ["The residual resistivity of W (bcc) with Hf on sites of W", "The residual resistivity of W (bcc) with defects, about 12 for each 100 of all the crystal's sites", "The residual resistivity of metals with Hf on sites of the host, about 12 for each 100 of all the crystal's sites"], "method": "The Kubo–Greenwood formula, summed by our own script on the levels and velocities of plane-wave PAW DFT in VASP 6.6.1, in r²SCAN, PBEsol and LDA, all on structures that PBEsol relaxed at 400 eV on 2×2×2 k-points. Each method has one self-consistent run on each cell, on 8 other inequivalent k-points, at 400 eV, with a Gaussian smearing of 0.1 eV and the PBE PAW datasets Hf_pv and W. The runs have no spin, and no moments were tried. A periodic cell conducts perfectly by itself, so each one's conductivity, as a mean over directions, was summed with an added scattering rate η of 0.1 to 0.5 eV (a Lorentzian's half width), and fitted to 1/(ρ + aη) + cη. The result is the cells' mean ρ, and the extrapolation is our own. The atoms are at rest, so it leaves out phonons, as well as grain boundaries, surfaces, spin–orbit coupling and localisation beyond the cell.", "structures found by": "Three supercells of different shapes each had 200 W sites. In each, 24 random W atoms were replaced by Hf. Each cell was shaken and relaxed on the learned potential PET-MAD, and PBEsol then relaxed its atoms and its cell. The disorder is frozen in, and wasn't annealed. We didn't calculate whether the crystal would hold so much, or would hold it in this form, so a real film may instead have other defects, clusters or a second phase.", "our tests": "We compared about 680 of our results with about 3 defects for each 100 sites, in PBEsol, with the dilute limit by another method and program, which they needn't match exactly. In hosts with ample carriers, about 530 defects with no spin gave a median of 0.99 times that limit, with four fifths between 0.78 and 1.22 times, and all between 0.3 and 2.5. Another 70 weak scatterers, whose limit is under 5 µΩ·cm, gave 0.8 to 2.3 times, and 34 that were run with spin 0.2 to 1.9. In semimetals and other hosts with few carriers, 46 gave 0.1 to 3.3 times. That leaves out the cases that we call unresolved and ten whose guests lay in another place, and no larger amount was compared. The functionals share these errors, so their spread is no bound on them.", "lab check": "This method narrowly passed its lab check on crystals. r²SCAN (or PBEsol, for three with moments) was off by a factor of 1.32 on average, where our limit for passing is 1.35, against the measured residual resistivities of 21 crystals with 2 to 26% of vacancies or solutes. It gave 0.6 to 1.3 times the measured value, but 3.5 times for one nitride whose perfect crystal is unstable. It put in the right order all ten pairs that differ only in amount, and whose measured values differ by over 20%. None had interstitials or exchanged atoms, and none was of NiAl, TiN, Ru, Mo, Rh or Ir.", "doubts": ["Spin–orbit coupling, which these values lack, raised the resistivity of a lone defect of their sort by 37% in our other runs."], "results": {"r²SCAN": {"the residual resistivity, in µΩ·cm": 18.3, "the same from each cell alone, µΩ·cm": [16.1, 22.2, 16.5], "the same from η of 0.2 to 0.6 eV, µΩ·cm": 21.5, "the same for the perfect crystal, which should give zero, µΩ·cm": 0.1, "states at the Fermi level, per eV and atom": 0.37, "the perfect crystal's states there": 0.4}, "PBEsol": {"the residual resistivity, in µΩ·cm": 16.4, "the same from each cell alone, µΩ·cm": [14.5, 19.3, 15.5], "the same from η of 0.2 to 0.6 eV, µΩ·cm": 19.2, "the same for the perfect crystal, which should give zero, µΩ·cm": 0.1, "states at the Fermi level, per eV and atom": 0.39, "the perfect crystal's states there": 0.44}, "LDA": {"the residual resistivity, in µΩ·cm": 14.9, "the same from each cell alone, µΩ·cm": [13.5, 16.5, 14.7], "the same from η of 0.2 to 0.6 eV, µΩ·cm": 17.3, "the same for the perfect crystal, which should give zero, µΩ·cm": 0.1, "states at the Fermi level, per eV and atom": 0.4, "the perfect crystal's states there": 0.45}}, "the methods' range, as % of their mean": 21, "the resistivity over the number of defects for each 100 of all the sites, µΩ·cm": {"r²SCAN": 1.5, "PBEsol": 1.4, "LDA": 1.2}, "each element's rough share of the states at the Fermi level within the atoms' spheres, in r²SCAN, %": {"W": 87, "Hf": 13}, "the relaxed cells, in PBEsol": {"density, g/cm³": 19.0, "the perfect crystal's density, g/cm³": 19.7, "swelling over the perfect crystal with as many sites, % by volume (unsure by 0.5 points or more)": 2.8, "the largest principal strain of any cell against the perfect crystal, at equal volumes, % (unsure by up to 2 points)": 0.2, "rms move of the atoms from their sites, Å": 0.05, "shortest and typical distance from an atom of the first element to the nearest of the second, Å": {"Hf–Hf": [2.79, 2.98], "Hf–W": [2.72, 2.75], "W–W": [2.63, 2.7]}}, "the first cell": {"vectors, Å": [[-3.185, -6.348, -12.679], [3.178, -12.696, 6.342], [-14.289, -1.59, 4.745]], "atoms, Å": [["Hf", -1.63, -14.3, -7.94], ["Hf", -12.72, -12.68, -6.36], ["Hf", -12.71, -19.06, 0.0], ["Hf", -9.51, -15.87, -3.17], ["Hf", -14.28, -14.27, -1.56], ["Hf", -9.52, -9.51, -6.34], ["Hf", -1.63, -7.94, -7.94], ["Hf", -0.01, -12.71, -3.16], ["Hf", -6.35, -15.88, 3.16], ["Hf", -0.01, -12.71, -0.01], ["Hf", -14.29, -7.89, -1.6], ["Hf", -12.68, -9.52, 0.01], ["Hf", -3.2, -6.36, -3.16], ["Hf", -3.18, -12.71, 3.17], ["Hf", -12.72, -9.5, 3.13], ["Hf", -11.1, -11.14, 4.76], ["Hf", -3.19, -6.35, -0.01], ["Hf", -6.34, -12.7, 6.34], ["Hf", -9.52, -6.34, 3.16], ["Hf", -6.35, -6.34, 3.16], ["Hf", -1.59, -1.58, -1.58], ["Hf", -9.53, -12.71, 9.52], ["Hf", -6.34, -9.53, 6.34], ["Hf", -1.59, -7.93, 4.76], ["W", -9.52, -19.05, -3.16], ["W", -7.84, -17.49, -4.72], ["W", -6.37, -15.89, -6.32], ["W", -6.34, -19.04, -3.17], ["W", -4.74, -17.46, -4.74], ["W", -3.21, -15.92, -6.28], ["W", -1.61, -17.48, -4.73], ["W", -14.3, -14.27, -4.74], ["W", -14.33, -17.43, -1.56], ["W", -12.69, -15.89, -3.19], ["W", -11.13, -14.24, -4.73], ["W", -9.53, -12.69, -6.34], ["W", -7.89, -11.09, -7.92], ["W", -6.36, -9.5, -9.5], ["W", -4.79, -7.93, -11.1], ["W", -11.07, -17.44, -1.54], ["W", -7.89, -14.23, -4.74], ["W", -6.37, -12.67, -6.31], ["W", -4.78, -11.1, -7.91], ["W", -3.22, -9.54, -9.53], ["W", -7.9, -17.47, -1.56], ["W", -6.34, -15.87, -3.16], ["W", -4.78, -14.28, -4.74], ["W", -3.2, -12.65, -6.28], ["W", -1.62, -11.08, -7.95], ["W", -4.76, -17.45, -1.59], ["W", -3.2, -15.88, -3.15], ["W", -1.65, -14.34, -4.75], ["W", -0.03, -15.86, -3.13], ["W", -15.89, -9.53, -6.35], ["W", -14.24, -7.98, -7.93], ["W", -14.31, -11.1, -4.78], ["W", -12.7, -9.51, -6.35], ["W", -11.12, -7.89, -7.94], ["W", -12.68, -12.68, -3.21], ["W", -11.1, -11.09, -4.71], ["W", -7.92, -7.9, -7.94], ["W", -6.38, -6.34, -9.5], ["W", -12.65, -15.92, 0.01], ["W", -11.12, -14.26, -1.56], ["W", -9.51, -12.69, -3.15], ["W", -7.91, -11.12, -4.73], ["W", -6.36, -9.51, -6.34], ["W", -4.78, -7.93, -7.94], ["W", -3.25, -6.35, -9.5], ["W", -11.09, -17.43, 1.62], ["W", -9.5, -15.87, 0.0], ["W", -7.91, -14.26, -1.56], ["W", -6.35, -12.69, -3.17], ["W", -4.78, -11.11, -4.75], ["W", -3.23, -9.53, -6.32], ["W", -7.95, -17.47, 1.56], ["W", -6.34, -15.87, 0.0], ["W", -4.78, -14.29, -1.6], ["W", -3.21, -12.7, -3.15], ["W", -1.66, -11.08, -4.75], ["W", -3.18, -15.89, -0.01], ["W", -1.65, -14.34, -1.58], ["W", -0.01, -15.87, 0.0], ["W", -14.25, -7.92, -4.76], ["W", -12.7, -6.35, -6.34], ["W", -14.3, -11.14, -1.6], ["W", -12.68, -9.53, -3.2], ["W", -11.12, -7.91, -4.75], ["W", -9.53, -6.34, -6.35], ["W", -12.64, -12.66, -0.02], ["W", -11.07, -11.13, -1.61], ["W", -9.52, -9.52, -3.18], ["W", -7.93, -7.92, -4.73], ["W", -6.37, -6.34, -6.35], ["W", -4.8, -4.77, -7.92], ["W", -12.66, -15.92, 3.18], ["W", -11.1, -14.3, 1.58], ["W", -9.5, -12.7, 0.0], ["W", -7.93, -11.11, -1.59], ["W", -6.36, -9.53, -3.17], ["W", -4.81, -7.96, -4.79], ["W", -3.22, -6.32, -6.31], ["W", -9.52, -15.87, 3.16], ["W", -7.96, -14.27, 1.56], ["W", -6.36, -12.7, -0.02], ["W", -4.79, -11.13, -1.6], ["W", -3.21, -9.53, -3.17], ["W", -1.61, -7.97, -4.76], ["W", -4.78, -14.29, 1.52], ["W", -3.2, -12.71, 0.0], ["W", -1.66, -11.09, -1.59], ["W", -0.06, -9.57, -3.16], ["W", -1.59, -14.33, 1.58], ["W", 1.62, -14.3, 1.61], ["W", -15.92, -6.33, -3.21], ["W", -12.67, -6.32, -3.2], ["W", -11.08, -7.92, -1.63], ["W", -9.52, -6.35, -3.17], ["W", -7.93, -4.79, -4.79], ["W", -12.68, -12.69, 3.14], ["W", -11.05, -11.17, 1.57], ["W", -9.5, -9.53, -0.03], ["W", -7.95, -7.95, -1.6], ["W", -6.37, -6.35, -3.18], ["W", -4.8, -4.75, -4.79], ["W", -11.12, -14.3, 4.73], ["W", -9.49, -12.73, 3.14], ["W", -7.92, -11.12, 1.55], ["W", -6.35, -9.54, -0.01], ["W", -4.83, -7.99, -1.6], ["W", -1.61, -4.71, -4.76], ["W", -9.52, -15.88, 6.33], ["W", -7.98, -14.3, 4.74], ["W", -6.34, -12.7, 3.15], ["W", -4.79, -11.1, 1.54], ["W", -3.2, -9.53, -0.02], ["W", -1.56, -7.97, -1.58], ["W", -4.73, -14.32, 4.77], ["W", -1.6, -11.08, 1.58], ["W", -0.03, -9.55, 0.02], ["W", -1.56, -14.3, 4.79], ["W", -0.03, -12.69, 3.15], ["W", 1.59, -11.12, 1.63], ["W", -14.3, -4.75, -1.59], ["W", -14.35, -7.88, 1.57], ["W", -12.67, -6.31, 0.01], ["W", -11.13, -4.78, -1.58], ["W", -11.08, -7.9, 1.54], ["W", -9.52, -6.35, -0.02], ["W", -7.93, -4.81, -1.59], ["W", -6.36, -3.18, -3.17], ["W", -9.5, -9.51, 3.13], ["W", -7.93, -7.99, 1.51], ["W", -6.36, -6.35, -0.02], ["W", -4.82, -4.72, -1.6], ["W", -3.2, -3.2, -3.19], ["W", -11.12, -14.3, 7.88], ["W", -9.5, -12.74, 6.36], ["W", -7.98, -11.13, 4.69], ["W", -6.34, -9.52, 3.15], ["W", -4.77, -7.98, 1.57], ["W", -1.56, -4.71, -1.58], ["W", -7.93, -14.34, 7.92], ["W", -4.74, -11.1, 4.72], ["W", -3.2, -9.55, 3.14], ["W", -1.58, -7.95, 1.61], ["W", -0.04, -6.33, 0.01], ["W", -3.17, -12.71, 6.35], ["W", -1.56, -11.09, 4.78], ["W", -0.02, -9.57, 3.13], ["W", -0.03, -12.69, 6.37], ["W", 1.59, -11.12, 4.78], ["W", -14.27, -4.77, 1.56], ["W", -12.69, -6.34, 3.16], ["W", -11.14, -4.74, 1.55], ["W", -9.52, -3.17, -0.01], ["W", -12.72, -9.49, 6.34], ["W", -11.15, -7.96, 4.77], ["W", -7.94, -4.72, 1.51], ["W", -6.36, -3.18, 0.0], ["W", -11.14, -11.12, 7.87], ["W", -9.5, -9.5, 6.34], ["W", -7.92, -7.99, 4.74], ["W", -4.76, -4.71, 1.58], ["W", -3.21, -3.18, 0.03], ["W", -7.98, -11.12, 7.93], ["W", -4.7, -7.93, 4.76], ["W", -3.2, -6.33, 3.15], ["W", -1.56, -4.73, 1.61], ["W", 0.01, -3.2, 0.02], ["W", -0.02, -6.3, 3.13], ["W", -12.7, -3.18, 3.16], ["W", -12.71, -6.34, 6.32], ["W", -11.17, -4.71, 4.73], ["W", -9.52, -3.17, 3.16], ["W", -7.91, -1.6, 1.61], ["W", -7.93, -4.68, 4.75], ["W", -6.34, -3.16, 3.16], ["W", -4.76, -1.57, 1.59], ["W", -0.03, -0.04, 0.03]]}, "run_times": ["relaxations with the learned potential PET-MAD, and not DFT, 4 runs (200 atoms): 20 to 24 s each on 4 vCPUs (AMD EPYC).", "PBEsol relaxation, in VASP, 4 runs (200 atoms): 775 to 2,989 s each on 32 vCPUs (AMD EPYC, Intel Xeon).", "r²SCAN single point with optical matrix elements, in VASP, 6 runs (200 atoms): 2,029 to 4,902 s each on 32 vCPUs (AMD EPYC).", "PBEsol single point with optical matrix elements, in VASP, 6 runs (200 atoms): 1,462 to 3,787 s each on 32 vCPUs (AMD EPYC, Intel Xeon).", "LDA single point with optical matrix elements, in VASP, 6 runs (200 atoms): 1,051 to 5,462 s each on 32 vCPUs (AMD EPYC, Intel Xeon)."]}